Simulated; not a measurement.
{"formula": "Y2PdAl", "space_group": "P4/mmm", "property": "relaxed structure and formation energy", "method": {"name": "r²SCAN", "program": "dft", "known_error": "On alloys and other crystals with few anions or none in our tests, it missed measured formation enthalpies by 0.05 eV per atom and volumes by 1.5% on average. Its competing phases and elements may have used any of our builds. Put on one zero, their energies agreed within 0.13 meV per atom in nine of ten, but about one magnetic run in fifty ended in another state."}, "notes": ["A learned potential took the relaxation's first steps, and DFT finished it. No distortion of lower symmetry was looked for, except any that an order of spins or orbitals brings, so the crystal may be unstable against one.", "The hull is built from a list of measured and predicted phases of these elements, in the same method. Most of those were relaxed by a learned potential and then loosely by DFT, which in a few left the potential's cell as it was.", "In our tests the cohesive energies of 22 transition metals missed by 0.4 eV per atom on average, and a compound carries its elements' errors in proportion.", "The states at the Fermi level are averaged over about 0.1 eV.", "The formation energy is relative to hcp Y (ferromagnetic in r²SCAN, unlike the real metal; the moments lower that metal by about 40 meV per Y atom), fcc Pd (ferromagnetic in r²SCAN, unlike the real metal; the moments lower that metal by about 10 meV per Pd atom) and fcc Al."], "structure": {"cell": {"a": 5.005, "c": 3.615}, "sites": [["Y", "2e", 0, 0.5, 0.5], ["Pd", "1a", 0, 0, 0], ["Al", "1c", 0.5, 0.5, 0]], "relaxed_in": "r²SCAN", "before_relaxation": {"source": "a calculated one from the Alexandria database", "space_group": "P4/mmm", "cell": {"a": 5.025, "c": 3.625}, "sites": [["Y", "2e", 0, 0.5, 0.5], ["Pd", "1a", 0, 0, 0], ["Al", "1c", 0.5, 0.5, 0]]}}, "values": {"formation_energy_eV_per_atom": -0.63, "energy_above_hull_meV_per_atom": 75, "cohesive_energy_eV_per_atom": 4.61, "band_gap_eV": 0.0, "states_at_fermi_level_per_eV_per_atom": 0.51, "unenhanced_sommerfeld_coefficient_mJ_per_K2_per_mol_of_atoms": 1.2, "density_g_per_cm3": 5.71, "volume_Å3_per_atom": 22.64, "magnetic_order": "none", "dimensions_of_bonding": 3, "is_polar": false, "nearest_neighbours_Å": {"Y–Al": 3.09, "Y–Pd": 3.09}, "neighbours": {"Y": "4 Pd at 3.09 Å, 4 Al at 3.09 Å and 6 Y (4 at 3.54 and 2 at 3.61 Å)", "Pd": "8 Y at 3.09 Å, 4 Al at 3.54 Å and 2 Pd at 3.61 Å", "Al": "8 Y at 3.09 Å"}, "shortest_distances_of_other_pairs_Å": {"Al–Al": 3.61}, "lowest_mixture_of_other_formulas": [{"formula": "Y4PdAl", "space_group": "F-43m", "share_of_atoms": 0.5, "formation_energy_eV_per_atom": -0.494, "structure_is_by_analogy": true}, {"formula": "YPdAl", "space_group": "Pnma", "share_of_atoms": 0.5, "formation_energy_eV_per_atom": -0.916, "structure_is_from": "the Materials Project"}], "energy_above_that_mixture_meV_per_atom": 75}, "notes_on_the_results": {"notes": ["Another structure of this formula, one from Alexandria in space group P4/mmm too but with its atoms arranged differently, lies 30 meV per atom below the crystal. That structure has a formation energy of −0.660 eV per atom and 22.5 Å³ per atom, and is listed with 4 atoms in its primitive cell. On its own mesh of k-points, that structure's gap is zero in r²SCAN.", "No lower state came from starting with parallel spins."]}, "run_times": {"relaxation_and_ground_state": ["The learned potential PET-MAD, first guess at the structure, which DFT may not use (4 atoms): 12 s on 4 vCPUs (AMD EPYC).", "r²SCAN single point, 4 runs (4 atoms): from 7 s (350 k-points, light settings) to 11 s (350 k-points, spin-polarised, light settings) on 4 vCPUs (Intel Xeon), summing to 38 s.", "r²SCAN relaxation (4 atoms, 432 k-points, 5 steps): 17 s on 4 vCPUs (Intel Xeon).", "r²SCAN relaxation (4 atoms, 2,304 k-points, 5 steps): 12 s on 16 vCPUs (Intel Xeon).", "r²SCAN single point with band energies (4 atoms, 504 k-points, bands at 239 k-points): 14 s on 4 vCPUs (Intel Xeon).", "Together these used 8.6 vCPU-minutes."]}}